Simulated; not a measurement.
{"formula": "Mg5AuZn4", "space_group": "P4/mmm", "property": "optical response and colour of a metal", "method": {"name": "r²SCAN", "program": "dft", "known_error": "In our tests on 21 metals, its reflectance near 633 nm missed the measured one by 4 percentage points in the median, but by 19 to 28 in copper, TiN and AuAl₂, and in an earlier test by 38 in VN."}, "notes": ["The spectrum is that of independent particles, without local fields or spin–orbit coupling. The free electrons' damping isn't calculated, but taken as 0.1 eV. The transitions between bands are smeared by 0.1 eV, and their lifetimes, which would smooth peaks and dips, are left out.", "A reflectance is a flat surface's at normal incidence, and the colour is that of its mirror reflection in daylight. They and ε are means over polarisations. The film is free-standing and has that mean ε, and the sunlight is AM1.5G. The sphere is far smaller than the wavelength, and a value for a range is a mean over photon energy. The dip is the lowest clear local minimum from 390 to 750 nm, and its place is only rough.", "The lowest plasmon is taken as the first energy at which ε₁ rises through zero with an ε₂ under 2, or under 5 if that zero is sharp. The strongest peak of energy loss can lie far higher. Over 8 eV ε₁ often grazes zero, so the plasmon can be many eV wide, and another zero could have counted. Its energy hasn't been tested against measurement."], "values": {"unscreened_plasma_energy_of_free_electrons_eV": 7.97, "least_unscreened_plasma_energy_over_polarisations_eV": 7.53, "polarisation_of_plasmon_and_onset": "none, as they are those of the mean ε", "lowest_plasmon_eV": 11.22, "interband_onset_eV": null, "reflectance_percent": {"450 nm": 79, "550 nm": 85, "633 nm": 90, "650 nm": 90}, "permittivity_at_633_nm": {"ε1": -31, "ε2": 10}, "dip_in_reflectance": {"wavelength_nm": 470, "reflectance_percent": 78}, "interband_ε2": {"0.5 eV": 90, "0.75 eV": 97, "1 eV": 63, "1.25 eV": 40, "1.5 eV": 24, "2 eV": 8.6, "3 eV": 5.9, "5 eV": 1.6}, "plasmonic_quality_−ε1/ε2_at_633_nm": 3.0, "colour_CIELAB": {"L*": 94, "a*": 2, "b*": 4, "C*": 5}, "sunlight_absorbed_by_an_opaque_piece_percent": 13, "daylight_through_a_10_nm_film_percent": 24, "width_of_hyperbolic_range_eV": 0.0, "absorption_of_a_small_sphere_in_water_um2_per_um3": {"400 to 700 nm": 7.8, "700 to 1350 nm": 1.1}, "mean_interband_ε2_from_800_to_2500_nm": 64}, "structure": {"cell": {"a": 3.305, "c": 15.928}, "sites": [["Mg", "1a", 0, 0, 0], ["Mg", "2g", 0, 0, 0.2001], ["Mg", "2g", 0, 0, 0.4019], ["Au", "1d", 0.5, 0.5, 0.5], ["Zn", "2h", 0.5, 0.5, 0.0998], ["Zn", "2h", 0.5, 0.5, 0.3001]], "relaxed_in": "r²SCAN", "starting_structure": "a calculated one from the Alexandria database"}, "ground_state": {"method": "r²SCAN", "program": "dft", "energy_above_hull_meV_per_atom": 90, "magnetic_order": "none"}, "notes_on_the_results": {"notes": ["The free electrons' plasma energy is 7.97 eV (8.2 across c and 7.5 along c). With the transitions between bands, the lowest plasmon lies at 11.22 eV, where the mean ε₁ rises through zero and ε₂, with the free electrons' part, is 0.69.", "The mean ε₂ of the transitions between bands is already over 1 at 0.3 eV, the lowest energy that is looked at, so no onset is given. A clear window, in which it stays under 1 just above the plasmon, is looked for only where the plasmon lies under 5 eV.", "The absorption of a small sphere of it in water has no strong, clear peak between 0.5 and 5 eV, but rises to 225 μm² per μm³ by 5 eV. The sphere's plasmon needs ε₁ near −3.5 and a small ε₂."]}, "run_times": {"this_property": ["r²SCAN single point with independent-particle optics (10 atoms, 324 k-points, 162-point k-mesh for the optics, 113 bands, k·p interpolation between the k-points): 91 s on 4 vCPUs (Intel Xeon)."]}}